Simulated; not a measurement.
{"property": "binding of a point defect to a dislocation", "host": "SiC", "host_structure": "4H", "dislocation": "basal 90° Shockley partial", "burgers_vector": "1/3⟨1-100⟩, 1.78 Å long", "line": "⟨11-20⟩", "glide_plane": "(0001)", "core": "Si core", "form": "glide set, with the single-period reconstruction, which in r²SCAN lies 0.08 eV/Å above the lowest form found", "defect": "V in place of Si", "series": ["Substitutes for Si, and its vacancy, at the basal 90° Shockley partial (Si core; single period) in 4H-SiC, by defect", "V in place of Si at the dislocations of 4H-SiC, by dislocation"], "definition": "The defect's energy in the perfect crystal less that at its best place found at the core, each over the same cell without it, so that a positive value means attraction. The defect is defined by the atoms added and removed, and may take any shape. The main value has the Fermi level at the middle of each method's own gap, and on each side the charge that HSE06 makes stable there, among those found. The cores' own bands keep their filling.", "cell": "A periodic cell of 896 atoms, 12.3 Å long along the line, has two straight dislocations of opposite sign, joined by a ribbon of single Shockley stacking fault. Each lies 19 Å from the nearest other, and the cell was strained to cancel its mean stress, except along the line. The two cores are chemically unlike. One dislocation takes the defect.", "method": "Plane-wave PAW DFT in our DFT code, at 0 K, with no vibrations or spin–orbit coupling. Every run has a cutoff of 330 eV (the middle of its fade, and below the program's default for many elements) and Gaussian smearing of 0.01 eV. r²SCAN relaxed the structures, at its own lattice. The values in HSE06 and a dielectric-dependent r²SCAN hybrid (15.1% exact exchange, which is 1/ε∞ in r²SCAN) are single points on those. Each supercell's energy follows our DFT code's search for lower electronic states, magnetic ones included. The reference is a perfect supercell of 896 atoms with the same length along the line. Forces are under 0.02 eV/Å, at the k-point (¼, ¼, ¼). Charged cells have Kumagai and Oba's correction, with r²SCAN's static permittivity (a mean of 10.0), and the two cells are aligned by the potential at the atoms farthest from the cores. A charge counts only where our own test finds its carriers bound to the defect, and not spread through the cell or along a core. A carrier that only a hybrid's own relaxation would trap is missed.", "search": "At the core the learned potential PET-OMat made 57 relaxations, from unlike sites and from random leaps. At each charge of the main search another learned potential relaxed 34 starts. DFT relaxed 14 structures: the lowest of those and some sites picked for their strain or bonding, and at other charges its own lowest. The perfect crystal was searched likewise, with 6 in DFT.", "known_errors": "This kind of calculation missed its small check against measurements. In Si, r²SCAN binds neutral O 44% and neutral B 90% more strongly than measured, and neutral Au 53% more weakly, though measurements average over sites. A weaker check of sites, mostly against images of nitride alloys, passed with 9 of 10: in eight cases in GaN, AlN and diamond (four from one experiment) r²SCAN puts the solute on the observed side of the core, as its size alone would, and in GaN it picks the dislocation that gathers more Al, but not the one that gathers more Mg. Binding energies in other hosts, and the charge levels, are unchecked. In 15 repeats, a cell with 1.8 times the atoms changed r²SCAN's binding by 0.025 eV (3%) on average, and by up to 0.08 eV (20%) for a charged dopant in GaAs. In 5, a longer line changed it by 0.016 eV (1%) on average. In 29 random cases, two searches from different seeds, one twice as wide and neither with exchanges of atoms, gave main values within 0.05 eV in 25. For a vacancy and an interstitial in SiC they differed by 0.6 and 0.7 eV (19 and 66%). In 6 cases the energy at some charge differed by over 0.1 eV, so the other charges and the levels are less sure. On 67 bindings in 14 semiconductors, r²SCAN in VASP differed by 0.024 eV (2%) on average, and at most by 0.18 eV (43%), for Cu in InP. That leaves out five in which VASP ended in another spin state, and those in which it gave no value. In 58 tests of r²SCAN, PBEsol and RPBE on small cells, these settings gave forces within 0.5% of those at 600 eV with the default cores.", "charge": {"at_the_core": 0, "in_the_perfect_crystal": 0}, "binding_energy_eV": {"r²SCAN": 1.03, "HSE06": 0.97, "dielectric-dependent r²SCAN hybrid": 1.0}, "by_charge": {"+2": {"r²SCAN at the core": "3 C at 1.92–2.04 Å, 1.0 μB", "r²SCAN in the perfect crystal": "not calculated"}, "+1": {"r²SCAN at the core": "3 C at 1.88–1.96 Å, 0.0 μB", "r²SCAN in the perfect crystal": "4 C at 1.92–1.93 Å, 0.0 μB", "binding_eV": {"r²SCAN": 0.84, "HSE06": 0.83}}, "0": {"r²SCAN at the core": "3 C at 1.90–2.02 Å, 1.0 μB", "r²SCAN in the perfect crystal": "4 C at 1.96–1.99 Å, 1.0 μB", "binding_eV": {"r²SCAN": 1.03, "HSE06": 0.97}}, "−1": {"r²SCAN at the core": "3 C + 1 Si at 1.99–2.46 Å, 2.0 μB", "r²SCAN in the perfect crystal": "4 C at 2.02–2.05 Å, 2.0 μB", "binding_eV": {"r²SCAN": 1.04, "HSE06": 0.96}}}, "charge_levels": {"about": "Transitions between the charges that count, in eV above the perfect crystal's valence edge, so with no shallow, hydrogen-like ones. HSE06 has only the charges that r²SCAN makes stable in or near its gap, at the core or in the crystal. The core's are given only within the window in which the clean core stays neutral, as judged by the clean array's bands and by opening a bond to trap two carriers.", "r²SCAN": {"crystal's_gap": 2.61, "in_the_perfect_crystal": {"+1/0": 0.98, "0/−1": 1.76}, "window": [0.51, 2.07], "at_the_core": {"+1/0": 0.8, "0/−1": 1.74}, "binding_eV_with_the_Fermi_level_at_the_window's_ends": [0.84, 1.04]}, "HSE06": {"crystal's_gap": 3.14, "in_the_perfect_crystal": {"+1/0": 1.05, "0/−1": 1.96}, "window": [0.76, 2.61], "at_the_core": {"+2/0": 0.99, "0/−1": 1.97}, "binding_eV_with_the_Fermi_level_at_the_window's_ends": [1.13, 0.96]}}, "structures_in_r²SCAN": {"about": "Of the main states. Atoms are given in Å from the guest, with z along the line, and at the core y normal to (0001). The crystal's nearest neighbours are 1.89 Å apart. A Löwdin charge depends on its basis, and suits only a comparison of the two places.", "clean_core": {"period_ang": 3.08, "in_6.16_ang_of_line": {"rings_of_3_4_5_or_7_atoms": {"5": 2, "7": 6}, "atoms_without_their_four_usual_neighbours": {"Si bonded to 3 C and 1 Si": 4}}, "shortest_and_longest_bonds_ang": {"Si–C": [1.84, 2.02], "Si–Si": [2.39, 2.39]}, "least_and_greatest_bond_angle_deg": [95, 134]}, "at_the_core": {"ang_from_the_core's_middle": 1.1, "side": "the extra half-plane's (compressed)", "clean_site's_Voronoi_volume_percent_over_the_crystal's": 10.5, "clean_site's_neighbours": {"C": 3, "Si": 1}, "electron's_potential_energy_at_the_clean_site_over_the_far_atoms'_eV": 0.27, "nearest_atoms": "3 C at 1.90–2.02 Å", "ang_off_its_site": 0.21, "host_atoms_that_moved_over_0.3_bonds": 0, "Lowdin_charge_e": 1.01, "moment_added_to_the_cell_muB": 1.0, "guest's_Hirshfeld_moment_muB": 1.02, "atoms": ["V 0.00 0.00 0.00", "C 0.83 -0.59 -1.61", "C 0.92 -0.61 1.65", "C 0.23 2.00 0.18", "Si -2.17 0.17 -1.20", "Si 0.43 -2.44 -1.39", "C -2.80 -0.56 0.42", "Si -2.10 0.20 2.05", "Si 2.63 0.04 -1.41", "Si -0.61 2.62 -1.35", "C -0.58 -2.96 0.21", "Si 0.46 -2.43 1.74", "Si 0.10 0.19 3.07", "Si 0.02 0.18 -3.13", "Si 2.66 0.02 1.66", "Si -0.60 2.65 1.72", "Si 1.98 2.56 0.18", "C -2.35 2.03 -1.28"]}, "in_the_perfect_crystal": {"nearest_atoms": "4 C at 1.96–1.99 Å", "ang_off_its_site": 0.06, "host_atoms_that_moved_over_0.3_bonds": 0, "Lowdin_charge_e": 1.13, "moment_added_to_the_cell_muB": 1.0, "guest's_Hirshfeld_moment_muB": 0.92, "relaxation_volume_from_the_cell's_pressure_ang3": 3.9, "atoms": ["V 0.00 0.00 0.00", "C 0.94 -0.58 -1.62", "C 0.92 -0.61 1.63", "C -1.87 -0.61 0.02", "C 0.01 1.99 -0.01", "Si 0.89 -2.47 -1.54", "Si -1.80 -2.48 0.01", "Si 0.90 -2.48 1.57", "C 0.00 -3.08 0.01", "Si -2.68 0.06 -1.53", "Si 2.67 0.06 1.55", "Si 0.00 0.06 -3.09", "Si 2.69 0.06 -1.54", "Si -0.01 0.06 3.11", "Si -2.69 0.06 1.56", "Si -0.89 2.57 1.54", "Si -0.90 2.58 -1.54", "Si 1.78 2.58 0.01"]}}, "run_times": ["r²SCAN relaxation of the host alone in the dipole's cell, with a search for lower electronic states, in our DFT code (896 atoms): 529 s on 32 vCPUs (AMD EPYC).", "a search of a defect's sites and shapes, with the learned potential PET-OMat, 2 runs (896 atoms): 255 to 385 s each on 16 vCPUs (AMD EPYC, Intel Xeon).", "r²SCAN relaxation of the defect in the dipole's cell, with a search for lower electronic states, in our DFT code, 14 runs (896 atoms): 62 to 95 s each on one H100.", "relaxations with a learned potential, and not DFT, 7 runs (896 atoms): 6 to 13 s each on one shared H100.", "HSE06 single point of the defect in the dipole's cell, with a search for lower electronic states, in our DFT code, 5 runs (896 atoms): 86 to 349 s each on one H100.", "HSE06 single point of the host alone in the dipole's cell, with a search for lower electronic states, in our DFT code (896 atoms): 61 s on one H200.", "r²SCAN relaxation of carriers that the clean core traps, in the dipole's cell, with a search for lower electronic states, in our DFT code, 2 runs (896 atoms): 951 to 1,239 s each on 32 vCPUs (AMD EPYC).", "HSE06 single point of carriers that the clean core traps, in the dipole's cell, with a search for lower electronic states, in our DFT code (896 atoms): 58 s on one H100.", "dielectric-dependent r²SCAN hybrid single point of the defect in the dipole's cell, with a search for lower electronic states, in our DFT code (896 atoms): 222 s on one H100.", "dielectric-dependent r²SCAN hybrid single point of the host alone in the dipole's cell, with a search for lower electronic states, in our DFT code (896 atoms): 83 s on one H100.", "r²SCAN relaxation of the host alone in the perfect supercell, with a search for lower electronic states, in our DFT code (896 atoms): 455 s on 32 vCPUs (AMD EPYC).", "r²SCAN relaxation of the defect in the perfect supercell, with a search for lower electronic states, in our DFT code, 6 runs (896 atoms): 897 to 2,443 s each on 32 vCPUs (AMD EPYC, Intel Xeon).", "HSE06 single point of the defect in the perfect supercell, with a search for lower electronic states, in our DFT code, 2 runs (896 atoms): 77 to 284 s each on one H200.", "HSE06 single point of the host alone in the perfect supercell, with a search for lower electronic states, in our DFT code (896 atoms): 61 s on one H200.", "HSE06 single point of the defect in the perfect supercell, with a search for lower electronic states, in our DFT code (896 atoms): 83 s on one H100.", "dielectric-dependent r²SCAN hybrid single point of the defect in the perfect supercell, with a search for lower electronic states, in our DFT code (896 atoms): 246 s on one H200.", "dielectric-dependent r²SCAN hybrid single point of the host alone in the perfect supercell, with a search for lower electronic states, in our DFT code (896 atoms): 88 s on one H100."]}